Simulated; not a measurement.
{"title": "Selective deposition: Ru(tmm)(CO)₃ [tricarbonyl(trimethylenemethane)ruthenium] on a layer of the inhibitor SiMe₃(NMe₂) [(dimethylamino)trimethylsilane] on bare WC(0001), ending in W", "layer": {"each_molecule_binds_by": "SiMe₃(NMe₂) → SiC₄H₁₂N* + CH₃*", "molecules_in_the_full_cell": 1, "molecules_per_nm2": 1.1, "note": "The layer is taken as given here, whether or not it would form and last at a process's temperature."}, "notation": "A star marks what is bound to the surface, and an inhibitor's group is written as its formula in square brackets.", "series": [{"series": "Selective deposition: Ru(tmm)(CO)₃ [tricarbonyl(trimethylenemethane)ruthenium] on a layer of SiMe₃(NMe₂) [(dimethylamino)trimethylsilane] on each surface", "what_changes": "the surface"}, {"series": "Selective deposition: each precursor on a layer of SiMe₃(NMe₂) [(dimethylamino)trimethylsilane] on bare WC(0001), ending in W", "what_changes": "the precursor"}, {"series": "Selective deposition: Ru(tmm)(CO)₃ [tricarbonyl(trimethylenemethane)ruthenium] on a layer of each inhibitor on bare WC(0001), ending in W", "what_changes": "the inhibitor"}], "method": {"slab": "The slab was cut from the bulk crystal, with 7 atomic layers, and W outermost on both sides. The lowest 3 are held at the bulk's places. Learned potentials proposed the layer's packing. For this record DFT relaxed all but the 36 held atoms of the slab's 106 (W₄₈SiC₄₁H₁₅N), in a periodic cell of 10.07 by 10.07 Å at 120° (0.88 nm²) that is 27.5 Å high.", "dft": "Plane-wave PAW DFT, with a cutoff of 540 eV (around which the plane waves fade out), a 2×2 mesh of k-points shifted from Γ by 0.5 and 0.5 of a step, Gaussian smearing of 0.2 eV and a dipole correction. Each gas is one molecule in a box, at the same cutoff. Structures were converged on r²SCAN+rVV10's own forces, to 0.05 eV/Å, or at worst 0.1, unless a doubt says otherwise, by our optimiser, in which a learned potential only chooses the next point. Each energy is then a single point with a search for lower electronic states, magnetic ones included. The values in optB88-vdW and rev-vdW-DF2 are such single points on r²SCAN+rVV10's structures, and not those methods' own minima or saddles.", "search": "The structures were proposed by the potential PET-MAD (PET-MAD-S 1.6, learned from r²SCAN without spin), with D3(BJ) added. For binding, the whole precursor was dropped on the layer from up to 32 starts, and the lowest were briefly annealed with the layer. A reaction's own start counts as bound too, unless the potential's way in to it has a hump that would hinder it. A lower start behind such a hump is noted, or listed as a reaction if it binds by over 1.8 eV. Each search's energies count from the lowest, in DFT, of a few forms of the layer alone, among them any lower one that it had itself made. These reactions were searched, unless a note says otherwise: the sort that is fastest on the clean face and up to two others, at the roomiest places that the layer leaves, and the likeliest of a few sorts of attack on the inhibitor. For each, the precursor was lowered into the layer from up to 32 starts, held with its bonds half made, and annealed. The lowest structures were climbed to saddles, or scanned along those bonds. Where the top was low, the precursor was also drawn back out by stages, to look for a higher point on its way in. DFT then converged the best path's top and its products, but didn't follow the path between them. A saddle has a negative curvature in DFT along the reacting bonds, and may have soft unstable motions besides. Where none was reached, the top is a structure that springs held, without the springs' energy, which can lie above or below the true saddle. Where the way in has a top too, the values are for the one whose free energy at 500 K is estimated to be higher, and each rate takes whichever is higher by its own method and temperature. A second learned potential also annealed some of the best structures, and its structure is used where DFT found that clearly lower. A lower pose or path, or another reaction altogether, may exist.", "states": "All of these are r²SCAN+rVV10's, unless a key names another method. An atom's number is its place in the cell, and a bonded neighbour is any atom within about 1.3 times the sum of the covalent radii, which at a saddle can be a mere contact. Energies count from the surface before the step, with any arriving gas far away. The dipole is the whole cell's, and is positive where its positive end is on top. The room above a site is the mean distance to the inhibitors' nearest heavy atom from points 1.5, 3 and 4.5 Å above it, each counted up to 6 Å. Positions are those of the precursor and the atoms that hold it, with the vacuum along +z.", "rates": "Rates are by transition-state theory, from each named method's energies on r²SCAN+rVV10's structures, with a value for each temperature. The spread is the range of the methods' logarithms. rev-vdW-DF2 and optB88-vdW are close kin, so their agreement shows little. Gases are ideal, with their translation, rigid rotation, symmetry number and spin. Estimated vibrations come from a rule of ours, which turns a gas's rigid motions into soft vibrations and is fitted to calculated ones, so their prefactors are only typical ones. On 919 calculated states, most of them outside that fit, it misses the free energy's thermal part by 12% on average (about 13-fold in a rate at 280 °C), and by far more with bulky ligands, so it's shifted to match a like calculated state where there is one. For a bulky precursor that is bonded or reacting on an insulator's layer, that shift instead comes from fits of ours to how tightly its structure is held, made on about 4,000 calculated states. With each face left out in turn, they miss those states' thermal part by 5% on average (about threefold in a rate at 250 °C). They're less sure in the most crowded states, and at a top that is no saddle. On a conductor's layer the same fits are used, and are less sure, since they were made on insulators. They're corrected there by half of their mean miss on the clean face, for that precursor or else for others. Every site is taken to cover 0.2 nm², to match the calculated one, to ignore its neighbours and to trap each molecule that strikes it while it's empty. Desorption follows from that by detailed balance. “At once” marks a constant over kT/h, about 10¹³ s⁻¹, where this theory fails and no spread is given. A reaction's rate is how fast an unreacted site is converted for good, if that were its only reaction. A product can fall back until its by-product leaves, or until a further step uses it up, which is assumed to take a second. Only the time that a site spends unreacted is counted, so a rate can exceed that step's. The rate includes the wait for a molecule, so it can't exceed the collisions, and methods that all reach that limit may still differ on the barrier. Tunnelling, other conformers and a weakly bound molecule's free gliding are left out, so the spread isn't the whole error. These are single steps on an ideal face, and not rates of growth."}, "known_errors": ["This method's transition states missed our check against measurements: r²SCAN+rVV10 put 18 of 19, mostly of small molecules on silicon and metals, lower against the gas than experiments do, and was off by 0.38 eV on average (76% of their mean size, or 3.7 decades in a rate at 250 °C), and rev-vdW-DF2 by 0.30 eV (59%). A second check judged r²SCAN+rVV10's mean errors by pass marks that we fixed beforehand. Its measurements are mostly of small molecules, and its desorptions mostly of weakly bound ones, near 200 K. The 55 free-energy barriers to desorption from metals were 22% off, mostly too high, which passes, but is no better than guessing one value for all (rev-vdW-DF2 was 30% off, mostly too low, and misses). Without Au and Ag r²SCAN+rVV10's error is 32%, which would miss. The 31 on bare oxides and graphite were 18% off, which passes (rev-vdW-DF2 was 29% off, and misses). The 20 prefactors of desorption were 1.5 decades off, mostly too high, which only just passes, but is no better than guessing one value for all. The 16 free-energy barriers to a first reaction on metals were 26% off, mostly too low, which misses (rev-vdW-DF2 was 26% off, mostly too low, and misses). The 14 free-energy barriers to a layer's decomposition on metals were 51% off, mostly too high, which misses, and is no better than guessing one value for all (rev-vdW-DF2 was 50% off, and misses). The worst was four times too high, in a perfect layer that left its fragments no free site, and 3 more layers gave no value. The 10 chances that a precursor reacts at a collision were 4.2 decades off, too high in 8, which misses, and is no better than guessing one value for all (rev-vdW-DF2 was 4.0 decades off, too high in 8, and misses). About half of those references are our estimates from the dose that saturates a face, whereas the calculation is for its best site. The 12 chances that H₂ or CH₄ reacts at a collision with a metal were 1.6 decades off, too high in 12, which passes (rev-vdW-DF2 was 1.0 decades off, too high in 10, and passes). The 43 full layers' densities were 27% off, which misses. On metals the outcome was right for 42 of 43 molecules that react on heating, and 18 of 27 that leave whole, which misses. Another 5 of its slowest cases hadn't ended. No rate was checked for a precursor of Mo, Ru or Hf, on a native oxide, or for any precursor on a layer.", "The layer is one packing in a small periodic cell, on an ideal slab, and a missing molecule repeats in every cell. A real layer has a range of gaps, and boundaries and dirt, and can spread aside to make room. A co-reactant can also change it, as by hydrolysing a silane's remaining ligands. So these numbers don't say whether a real film grows. No barrier in a layer has been checked against a measurement.", "Forty cases on layers were searched again, from another seed and with twice the effort. In r²SCAN+rVV10, 76 bound states moved by 0.06 eV on average (5% of the binding), and three were lower by 0.2 to 0.9 eV. 126 reactions' tops moved by 0.15 eV (13% of their mean distance from the gas's level): 12 were lower by 0.2 to 1.3 eV, and 14 higher by 0.2 to 1.0. So the fastest rate at 250 °C moved over a hundredfold on 17 of 75 faces. Both searches share their potentials and their rules for sites, and can miss the same path.", "Outside the rates, energies are electronic ones, extrapolated to no smearing, with no zero-point, thermal or entropy terms and no spin–orbit coupling. They hold for this slab and coverage, and the slab's size wasn't varied for this case.", "These are calculated steps on ideal slabs, and no forecast of whether or where a film grows, even where the methods agree. A rule that we built on such steps called 22 of 50 published cases of selective deposition rightly (44%), where always saying “no selectivity” gets 25."], "on_the_full_layer": {"the_layer_alone": {"room_above_the_roomiest_site_Å": 3.2, "work_function_eV": 3.35, "dipole_e_Å": 0.85}, "binding": {"value": {"quantity": "adsorption energy of the whole precursor, which is negative where it binds", "eV": {"r²SCAN+rVV10": -3.58, "optB88-vdW": -3.14, "rev-vdW-DF2": -3.36}, "agreement": "The slab's 3 methods with dispersion agree on the sign, and span 0.44 eV, or 12% of r²SCAN+rVV10's value."}, "held_by": "bonding of its C to the face's W, bonding of its O to the face's W and bonding of its H to the face's W", "shortest_distances_Å": {"its C to the face's W": 2.12}, "height_of_its_Ru_above_the_undisturbed_layer's_highest_heavy_atom_Å": -1.0, "bader_charge_of_the_bound_molecule_e": -2.96}, "reactions": [{"sort": "scission of its Ru–CO bond", "equation": "Ru(tmm)(CO)₃ → Ru(tmm)(CO)₂* + CO*", "outcome": "DFT converged a saddle, which in the learned potential leads from the whole precursor to the products. On the way in between the inhibitors, the potential found no hump that lay above both its own top of the reaction and a level 1.1 eV under the gas.", "values": [{"quantity": "energy of the saddle, from the layer and the gas apart", "eV": {"r²SCAN+rVV10": -3.41, "optB88-vdW": -2.98, "rev-vdW-DF2": -3.2}, "agreement": "The slab's 3 methods with dispersion agree on the sign, and span 0.43 eV, or 13% of r²SCAN+rVV10's value."}, {"quantity": "barrier, from the bound precursor to the saddle", "eV": {"r²SCAN+rVV10": 0.17, "optB88-vdW": 0.16, "rev-vdW-DF2": 0.15}, "agreement": "The slab's 3 methods with dispersion span 0.02 eV, or 12% of r²SCAN+rVV10's value."}, {"quantity": "that top less the same reaction's on the clean face, each from its own reactants apart, in its own cell and at its own best site, which needn't be the same one", "eV": {"r²SCAN+rVV10": 2.51, "optB88-vdW": 2.25, "rev-vdW-DF2": 2.27}, "agreement": "The slab's 3 methods with dispersion agree on the sign, and span 0.26 eV, or 10% of r²SCAN+rVV10's value."}, {"quantity": "reaction energy with all the products on the surface, from the layer and the gas apart", "eV": {"r²SCAN+rVV10": -3.82, "optB88-vdW": -3.34, "rev-vdW-DF2": -3.61}, "agreement": "The slab's 3 methods with dispersion agree on the sign, and span 0.48 eV, or 13% of r²SCAN+rVV10's value."}], "states": [{"state": "the reaction's top", "energy_eV": -3.41, "lengths_Å": {"Ru107–C118": 2.63, "Ru107–W79": 2.72, "C118–W76": 2.01}, "height_of_its_Ru_above_the_undisturbed_layer's_highest_heavy_atom_Å": -1.0, "bonded_neighbours_Å": {"W76": "C118 2.01, C72 2.18, C61 2.21, C64 2.25, C120 2.67", "W79": "C65 2.16, C64 2.17, C67 2.19, C120 2.21", "Ru107": "C122 1.90, C120 1.94, C111 2.16, C109 2.22", "C118": "O119 1.21, W76 2.01, W84 2.60, W75 2.67"}, "bader_charges_e": {"W76": 1.19, "W79": 1.1, "Ru107": 0.35, "C118": 0.37}, "work_function_eV": 3.63, "dipole_e_Å": 0.71}, {"state": "the products on the surface", "energy_eV": -3.82, "lengths_Å": {"Ru107–C118": 2.71, "Ru107–W79": 2.94, "C118–W76": 2.11}, "height_of_its_Ru_above_the_undisturbed_layer's_highest_heavy_atom_Å": -1.0, "bonded_neighbours_Å": {"W76": "C118 2.11, C72 2.16, C61 2.17, C64 2.18, C120 2.57", "W79": "C64 2.17, C65 2.18, C120 2.20, C67 2.21", "Ru107": "C122 1.89, C120 1.92, C111 2.19, C109 2.22, O119 2.23", "C118": "O119 1.31, W76 2.11, W84 2.12, W75 2.17"}, "bader_charges_e": {"W76": 1.23, "W79": 1.07, "Ru107": 0.52, "C118": -0.18}, "work_function_eV": 3.84, "dipole_e_Å": 0.61}], "positions_Å": {"the reaction's top": "C61 -0.85 4.38 13.11; C64 1.67 2.92 13.11; C65 1.67 5.81 13.10; C67 4.21 4.38 13.16; C72 -0.84 1.44 13.10; W74 2.54 -1.46 14.40; W75 -0.01 -0.01 14.45; W76 -0.07 2.89 14.54; W77 -0.02 5.86 14.46; W78 2.50 1.45 14.48; W79 2.49 4.38 14.50; W81 5.03 -0.03 14.46; W82 5.02 2.91 14.54; W84 -2.51 1.42 14.46; Ru107 1.66 3.08 16.74; C108 3.98 1.17 16.13; C109 2.56 1.05 16.69; C110 1.77 -0.05 15.99; C111 2.24 1.44 18.02; H112 4.39 0.15 16.38; H113 4.54 1.93 16.69; H114 2.30 -1.02 16.30; H115 0.79 -0.13 16.50; H116 1.38 0.99 18.49; H117 3.05 1.69 18.70; C118 -0.63 1.91 16.20; O119 -0.93 1.37 17.24; C120 1.00 4.78 16.08; O121 0.31 5.73 16.58; C122 1.00 3.77 18.37; O123 0.54 4.16 19.35"}}], "not_searched": ["No further reaction was searched, since in the learned potential the precursor reacts freely with the face itself."], "note_on_the_rates": "The bound precursor hardly leaves at these temperatures, so its metal is taken up however slowly it then reacts.", "rates": {"celsius": [150, 250, 350], "gas_pressure_Pa": 10, "log10_collisions_with_a_site_per_second": [4.2, 4.2, 4.1], "the_whole_molecule": {"vibrations": "estimated", "entropy_of_adsorption_J_per_mol_K_at_250_C_and_1_bar": -251, "desorption": {"log10_prefactor_per_second_at_250_C": 21.1, "arrhenius_activation_energy_eV_at_250_C": {"r²SCAN+rVV10": 3.58, "rev-vdW-DF2": 3.36, "optB88-vdW": 3.15}, "log10_rate_constant_per_second": {"r²SCAN+rVV10": [-21.6, -13.4, -7.9], "rev-vdW-DF2": [-19.0, -11.3, -6.1], "optB88-vdW": [-16.4, -9.2, -4.4], "spread": [5.2, 4.2, 3.5]}}, "log10_share_of_sites_taken_if_it_did_not_react": {"r²SCAN+rVV10": [0.0, 0.0, 0.0], "rev-vdW-DF2": [0.0, 0.0, 0.0], "optB88-vdW": [0.0, 0.0, 0.0], "spread": [0.0, 0.0, 0.0]}}, "reactions": [{"equation": "Ru(tmm)(CO)₃ → Ru(tmm)(CO)₂* + CO*", "note": "By r²SCAN+rVV10 at 150 °C its product mostly falls back, so its rate rests on the assumed further step, and would be higher if that is quicker.", "vibrations": "estimated", "over_its_transition_state_from_the_bound_molecule": {"log10_prefactor_per_second_at_250_C": 12.8, "arrhenius_activation_energy_eV_at_250_C": {"r²SCAN+rVV10": 0.15, "rev-vdW-DF2": 0.14, "optB88-vdW": 0.15}, "log10_rate_constant_per_second": {"r²SCAN+rVV10": [11.0, 11.3, 11.5], "rev-vdW-DF2": [11.1, 11.4, 11.6], "optB88-vdW": [11.0, 11.3, 11.6], "spread": [0.1, 0.1, 0.1]}}, "log10_reverse_rate_constant_per_second": {"r²SCAN+rVV10": [8.4, 9.3, 9.9], "rev-vdW-DF2": [8.5, 9.4, 10.0], "optB88-vdW": [9.0, 9.8, 10.3], "spread": [0.6, 0.5, 0.4]}, "log10_rate_of_first_reaching_its_product_per_site_per_second": {"r²SCAN+rVV10": [4.2, 4.2, 4.1], "rev-vdW-DF2": [4.2, 4.2, 4.1], "optB88-vdW": [4.2, 4.2, 4.1], "spread": [0.0, 0.0, 0.0]}, "log10_rate_per_site_per_second": {"r²SCAN+rVV10": [2.6, 2.0, 1.7], "rev-vdW-DF2": [2.6, 2.1, 1.7], "optB88-vdW": [2.0, 1.6, 1.3], "spread": [0.6, 0.5, 0.4]}}]}}, "run_times": ["annealing of the layer with the learned potential PET-MAD and D3(BJ) (106 atoms): 341 s on 16 vCPUs (AMD EPYC).", "search for the precursor's poses on the layer with the learned potential PET-MAD and D3(BJ) (123 atoms): 753 s on 16 vCPUs (AMD EPYC).", "search for the precursor's reaction in the layer with the learned potential PET-MAD and D3(BJ) (123 atoms): 3,190 s on 16 vCPUs (AMD EPYC).", "r²SCAN+rVV10 relaxation of a molecule in the DFT code, with the learned potential PET-MAD choosing the steps (17 atoms): 42 s on 8 vCPUs (AMD EPYC).", "r²SCAN+rVV10 single point of a molecule in the DFT code, with a search for lower electronic states (17 atoms): 45 s on 8 vCPUs (AMD EPYC).", "r²SCAN+rVV10 relaxation, with the learned potential PET-MAD choosing the steps, 3 runs (106 to 123 atoms): 60 to 207 s each on 16 vCPUs (AMD EPYC, Intel Xeon).", "anneals by molecular dynamics, and relaxations with a learned potential, and not DFT, 2 runs (123 atoms): 146 to 168 s each on one shared H100.", "r²SCAN+rVV10 single point, with a search for lower electronic states, 4 runs (106 to 123 atoms): 365 to 484 s each on 16 vCPUs (AMD EPYC).", "r²SCAN+rVV10 search for a saddle in the DFT code, with the learned potential PET-MAD choosing the steps (123 atoms): 207 s on 16 vCPUs (AMD EPYC).", "rev-vdW-DF2 single point, with a search for lower electronic states, 4 runs (106 to 123 atoms): 173 to 618 s each on 16 vCPUs (AMD EPYC, Intel Xeon).", "optB88-vdW single point, with a search for lower electronic states, 4 runs (106 to 123 atoms): 311 to 678 s each on 16 vCPUs (AMD EPYC, Intel Xeon).", "rev-vdW-DF2 single point of a molecule in the DFT code, with a search for lower electronic states (17 atoms): 36 s on 8 vCPUs (AMD EPYC).", "optB88-vdW single point of a molecule in the DFT code, with a search for lower electronic states (17 atoms): 38 s on 8 vCPUs (AMD EPYC)."]}